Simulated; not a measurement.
{"formula": "Nb6MoFe", "space_group": "I4/mmm", "property": "magnetic moments under pressure", "method": {"name": "r²SCAN, from cells of slightly less and more volume with the shape and atoms relaxed, at 0 K", "program": "dft", "known_error": "In our tests of r²SCAN on three strongly magnetic metals, the net moment's fall with pressure was within 12% of the measured one in two of them, but three times too small in YFe₂, and in 29 crystals whose d ln m/d ln V was 1 or more, another meta-GGA found no magnetic order in half, and typically differed by a factor of two in the rest."}, "notes": ["The remaining notes are on the crystal's structure and ground state.", "r²SCAN puts the magnetic metals Cr, Fe and Co too low in energy beside many of their compounds, so one that has been made can seem unstable, most of all where that element is among its competing phases.", "r²SCAN can give a metal moments that are too large, or that the real one lacks, and can choose the wrong order."], "values": {"log_moment_slope_with_log_volume": 2.34, "hydrostatic_bulk_modulus_GPa": 183}, "structure": {"cell": {"a": 4.55, "c": 13.03}, "sites": [["Nb", "4e", 0, 0, 0.2489], ["Nb", "8g", 0, 0.5, 0.1197], ["Mo", "2a", 0, 0, 0], ["Fe", "2b", 0, 0, 0.5]], "relaxed_in": "r²SCAN", "starting_structure": "a calculated one from the Alexandria database"}, "ground_state": {"method": "r²SCAN", "program": "dft", "energy_above_hull_meV_per_atom": 47, "magnetic_order": "antiferromagnetic"}, "notes_on_the_results": {"notes": ["With 2% less and more volume (steps of 0.02 in ln V), and the shape and atoms relaxed, in the same magnetic order, the pressure changes by +3.80 and −3.50 GPa, which is a bulk modulus of 183 GPa. Each 1% of volume changes a by 0.32% and c by 0.35%.", "The integral of the spin density's size, which is 0.37 μB per atom, changes by −4.67% when squeezed and by +4.69% when stretched, so d ln m/d ln V is 2.34."]}, "run_times": {"this_property": ["r²SCAN relaxation in a fixed cell, 6 runs (16 atoms, 320 k-points, spin-polarised): from 42 s to 4.8 min (both of those: 2 steps) on 16 vCPUs, summing to 11 min."]}}